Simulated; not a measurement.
{"formula": "Cu2HfTe2Se", "space_group": "C2/m", "property": "self-trapping of a carrier as a small polaron", "of": {"carrier": "hole"}, "method": {"name": "r²SCAN supercell at one k-point, searched from several distortions in PBEsol, with the carrier's self-interaction avoided by taking its energy from an orbital of the distorted, neutral cell and its forces from a run with a twentieth of it", "program": "VASP 6.6.1, with our DFT code for the permittivities", "known_error": "In 34 cases in oxides and halides, of which only three were free holes, it agreed with measurement on whether a carrier traps itself."}, "notes": ["Only a few of the crystal's bonds and sites were distorted, so a trap elsewhere isn't ruled out.", "The values leave out spin–orbit coupling.", "The remaining notes are on the crystal's structure and ground state.", "r²SCAN puts Cu's and Ag's filled d levels too high, so such a compound's gap is typically 0.6 to 1.1 eV too narrow, and can close."], "values": {"trapping_energy_eV": 0.0}, "structure": {"cell": {"a": 19.885, "b": 4.021, "c": 7.238, "beta": 98.39}, "sites": [["Cu", "4i", 0.0451, 0, 0.1569], ["Cu", "4i", 0.287, 0, 0.5761], ["Hf", "4i", 0.3579, 0, 0.9488], ["Te", "4i", 0.2498, 0, 0.2166], ["Te", "4i", 0.419, 0, 0.6294], ["Se", "4i", 0.083, 0, 0.854]], "relaxed_in": "r²SCAN", "starting_structure": "a calculated one from the Open Quantum Materials Database"}, "ground_state": {"method": "r²SCAN", "program": "our DFT code", "energy_above_hull_meV_per_atom": 14, "magnetic_order": "none"}, "notes_on_the_results": {"notes": ["The supercell has 48 atoms, and its images lie 10.8 Å apart. In that cell, at one mean-value k-point, away from Γ, VASP relaxed seven starting distortions with PBEsol, in which none bound the hole, and then the likeliest of them with r²SCAN. In r²SCAN, at that k-point, the undistorted cell's highest filled orbital is 42% on Te, 41% on Cu, 12% on Se and 6% on Hf, counting only what lies within spheres about the atoms.", "No self-trapped hole was found. From the likeliest starting structure it spread too far to count as localised in both functionals, even when the forces that it exerts on the atoms were artificially increased. So the trapping energy is given as 0. A large polaron, wider than the cell, isn't ruled out.", "A starting distortion around a single atom was calculated for Cu, Te and Se, and for no other element. A lower state may have been missed, since the starting structures covered one of the two sites of Te."]}, "run_times": {"this_property": ["Our DFT code, r²SCAN single point (12 atoms, 36 k-points): 14 s on 4 vCPUs (AMD EPYC).", "Our DFT code, r²SCAN DFPT Γ-point phonons, permittivity and Born charges with their ground state (12 atoms, 135 k-points, 375-point k-mesh for the density and further k-points of its own for the field's response): 5.8 min on 16 vCPUs (AMD EPYC)."]}}